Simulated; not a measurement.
{"formula": "LiV3O8", "space_group": "P2_1/m", "property": "the optical frequencies, with the atoms that move in each", "method": {"name": "lattice dynamics at Γ, starting from the crystal as relaxed in PBE+U (U = 2.4 eV on V)", "program": "our DFT code", "run_in": "PBE+U", "as_run": ["Our DFT code calculated the vibrations at Γ by perturbation theory in PBE+U, for the relaxed crystal."], "in_general": "The harmonic frequencies at the zone centre of the primitive cell are calculated in the ground state's own method and magnetic order, for a metal or an insulator. They leave out the longitudinal shift, anharmonicity and the rest of the zone, so they can't show that a crystal is stable. Against 15 or more crystals' measurements, r²SCAN's and HSE06's highest frequency was typically 2 or 3% off, more if soft. Our DFT code gives the force constants, or VASP the forces on displaced atoms, from which our own scripts take them. The scripts impose the crystal's symmetry and the acoustic sum rule, and find the modes."}, "notes": ["Our DFT code calculated the vibrations at Γ by perturbation theory in PBE+U, for the relaxed crystal."], "caution": "Some of these results are doubtful; see the notes after them.", "structure": {"cell": {"a": 6.866, "b": 3.588, "c": 11.909, "beta": 104.9}, "sites": [["Li", "2e", 0.1803, 0.25, 0.1834], ["V", "2e", 0.6933, 0.25, 0.0374], ["V", "2e", 0.73, 0.25, 0.3089], ["V", "2e", 0.8754, 0.25, 0.5825], ["O", "2e", 0.0497, 0.25, 0.427], ["O", "2e", 0.1828, 0.25, 0.6748], ["O", "2e", 0.3947, 0.25, 0.9607], ["O", "2e", 0.5042, 0.25, 0.2263], ["O", "2e", 0.6776, 0.25, 0.4537], ["O", "2e", 0.7736, 0.25, 0.6905], ["O", "2e", 0.8186, 0.25, 0.9387], ["O", "2e", 0.8653, 0.25, 0.1725]], "relaxed_in": "PBE+U (U = 2.4 eV on V)", "starting_structure": "a calculated one from the Materials Project"}, "values": {"lowest_optical_vibration_at_Γ_in_cm⁻¹": -82, "highest_vibration_at_Γ_without_the_longitudinal_shift_in_cm⁻¹": 1024}, "notes_on_the_results": {"notes": ["Optical vibrations at Γ in cm⁻¹, each with the element that has the largest share of its kinetic energy: 82i (95% Li), 81i (93% Li), 67 (59% O), 69 (77% V), 71 (65% V), 76 (50% V), 100 (73% V), 107 (62% V), 132 (73% V), 136 (46% O), 137 (50% O), 163 (61% V), 166 (71% Li), 168 (56% Li), 189 (47% O), 195 (66% O), 205 (58% O), 208 (86% O), 210 (56% O), 218 (67% O), 232 (72% O), 236 (81% O), 240 (75% O), 242 (92% O), 243 (52% O), 243 (67% Li), 250 (75% O), 254 (50% O), 255 (76% O), 258 (73% O), 261 (85% O), 274 (77% O), 278 (51% O), 280 (63% O), 294 (77% O), 302 (70% O), 302 (93% O), 305 (91% O), 306 (91% O), 311 (78% O), 324 (68% O), 370 (83% O), 373 (86% O), 425 (96% O), 429 (88% O), 435 (95% O), 458 (86% O), 463 (88% O), 471 (96% O), 476 (79% O), 495 (84% O), 499 (85% O), 524 (100% O), 544 (74% O), 575 (69% O), 597 (99% O), 600 (66% O), 631 (99% O), 697 (87% O), 701 (80% O), 711 (97% O), 785 (74% O), 804 (82% O), 942 (75% O), 957 (75% O), 971 (75% O), 977 (74% O), 1011 (74% O), 1024 (74% O). In a polar crystal these are the transverse frequencies.", "An imaginary frequency means that in PBE+U the crystal would distort along that vibration. Moving the atoms along the vibration at 82i cm⁻¹ would lower the space group to P-1.", "With an imaginary vibration, no element's frequency in step with its copies is given, nor the root mean square of all."], "on_the_method": {"caveats": ["An imaginary frequency means that in PBE+U the crystal would distort along that vibration."]}}, "run_times": {"this_calculation": ["Our DFT code, PBE+U DFPT Γ-point phonons with their ground state (24 atoms, 60 k-points): 17 min on 16 vCPUs (Intel Xeon)."]}}